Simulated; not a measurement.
{"formula": "K2SnCl4·H2O", "space_group": "Pnma", "property": "dielectric response", "method": {"name": "r²SCAN perturbation theory, at 0 K", "program": "dft"}, "notes": ["Harmonic stretches of bonds to H lie several per cent above the real ones.", "Any group that turns in the real crystal, and would add to the static permittivity, is held here in one orientation.", "The indices and the reflectance, at normal incidence, hold well below the gap and above the vibrations, and the polarisability is by Clausius and Mossotti's relation. A single permittivity is a mean over directions, and the single index and the reflectance follow from the mean electronic permittivity. The principal indices are listed lowest first, and the birefringence is their spread.", "Tensors have x along a and y in the plane of a and b, and a Born tensor is that of the atom at its site's listed position, with a row for each direction of the field. An element's sites are numbered in the structure's order.", "The listed frequencies are harmonic, at Γ and transverse, with each degenerate set given once. Stability away from Γ wasn't calculated.", "The values leave out spin–orbit coupling.", "The remaining notes are on the crystal's structure and ground state.", "The gap in r²SCAN is typically 20 to 30% too narrow, by our tests."], "values": {"static_permittivity": 9.95, "electronic_permittivity": 2.9, "ionic_permittivity": 7.05, "refractive_index": 1.7, "principal_refractive_indices": [1.644, 1.73, 1.733], "birefringence": 0.089, "reflectance_below_the_gap": 0.068, "electronic_polarisability_Å3_per_formula_unit": 21.1, "static_permittivity_tensor": [[10.9, 0, 0], [0, 12.1, 0], [0, 0, 6.85]], "electronic_permittivity_tensor": [[2.99, 0, 0], [0, 3.0, 0], [0, 0, 2.7]], "born_charges_e": [{"site": "K", "mean": 1.21, "tensor": [[1.21, 0.01, -0.18], [-0.04, 1.22, -0.03], [-0.14, 0.01, 1.19]]}, {"site": "Sn", "mean": 2.73, "tensor": [[2.93, 0, -0.09], [0, 3.17, 0], [-0.19, 0, 2.08]]}, {"site": "O", "mean": -1.1, "tensor": [[-1.24, 0, 0.18], [0, -0.94, 0], [0.15, 0, -1.11]]}, {"site": "H1", "mean": 0.49, "tensor": [[0.4, 0, -0.06], [0, 0.45, 0], [-0.1, 0, 0.62]]}, {"site": "H2", "mean": 0.6, "tensor": [[0.99, 0, 0.11], [0, 0.39, 0], [0.03, 0, 0.42]]}, {"site": "Cl1", "mean": -1.34, "tensor": [[-1.94, 0, 0.12], [0, -1.03, 0], [0.27, 0, -1.03]]}, {"site": "Cl2", "mean": -1.21, "tensor": [[-1.98, 0, -0.5], [0, -0.8, 0], [-0.35, 0, -0.86]]}, {"site": "Cl3", "mean": -1.29, "tensor": [[-0.78, 0.12, -0.28], [0.09, -1.84, 0.57], [-0.17, 0.24, -1.25]]}], "infrared_active_frequencies_cm-1": [39, 46, 57, 59, 66, 66, 71, 83, 88, 88, 95, 98, 98, 106, 113, 119, 122, 131, 133, 133, 137, 143, 145, 147, 149, 157, 160, 160, 185, 186, 188, 209, 226, 258, 262, 397, 454, 458, 564, 1644, 1645, 3574, 3577, 3718, 3718], "permittivity_that_each_adds": [0.18, 0.15, 0.04, 0.95, 0.25, 0.65, 1.0, 0.11, 0.02, 0.54, 0.28, 0.0, 0.52, 0.06, 0.07, 0.06, 0.07, 0.3, 0.03, 0.25, 0.03, 0.31, 0.11, 0.01, 0.01, 0.17, 0.03, 0.04, 0.0, 0.03, 0.27, 0.17, 0.0, 0.11, 0.0, 0.12, 0.01, 0.03, 0.03, 0.0, 0.0, 0.01, 0.0, 0.0, 0.0], "other_optical_frequencies_cm-1": [35, 39, 46, 48, 49, 49, 55, 57, 58, 62, 65, 66, 67, 75, 77, 77, 80, 83, 83, 87, 89, 89, 91, 92, 95, 102, 106, 110, 110, 112, 114, 117, 120, 127, 128, 131, 132, 133, 134, 136, 138, 145, 153, 155, 157, 158, 158, 159, 165, 186, 189, 191, 198, 215, 217, 220, 238, 240, 397, 410, 412, 455, 464, 565, 578, 578, 1644, 1644, 3574, 3577, 3718, 3719], "highest_polar_longitudinal_frequency_cm-1": 3723}, "structure": {"cell": {"a": 11.996, "b": 9.142, "c": 8.309}, "sites": [["K", "8d", 0.1856, 0.0189, 0.1411], ["Sn", "4c", 0.012, 0.25, 0.4923], ["O", "4c", 0.0434, 0.25, 0.0568], ["H", "4c", 0.0482, 0.25, 0.9405], ["H", "4c", 0.4639, 0.25, 0.4201], ["Cl", "4c", 0.27, 0.25, 0.4088], ["Cl", "4c", 0.3068, 0.25, 0.9024], ["Cl", "8d", 0.0564, 0.0544, 0.7062]], "relaxed_in": "r²SCAN", "starting_structure": "a measured one from the Crystallography Open Database"}, "ground_state": {"method": "r²SCAN", "program": "dft", "energy_above_hull_meV_per_atom": 0, "magnetic_order": "none"}, "notes_on_the_results": {"notes": ["Of the 7.05 that the ions add to the mean permittivity, 1.00 comes from the vibration at 71 cm⁻¹ (kinetic energy 56% Cl, 22% Sn and 21% K), 0.95 from that at 59 cm⁻¹ (63% Cl and 35% K) and 0.65 from that at 66 cm⁻¹ (34% K, 32% Sn and 28% Cl). The lowest vibration that adds 0.1 or more is at 39 cm⁻¹ (54% Sn and 40% Cl), and adds 0.18. The polar vibrations' mean frequency, weighted by what each adds and taken over inverse squares, is 78 cm⁻¹.", "The lowest optical vibration's kinetic energy is 50% K and 38% Cl, and the highest one's 94% H.", "The structure's symmetry forbids piezoelectricity."], "on_the_method": {"known_error": "In our tests against measurements, in r²SCAN, electronic permittivities of main-group and closed-shell compounds were typically 4% too high (65 crystals), and static ones under 20 were 4% off (85, mostly measured at room temperature), but no tested crystal was molecular or hydrogen-bonded."}}, "run_times": {"this_property": ["r²SCAN DFPT Γ-point phonons, permittivity and Born charges with their ground state (40 atoms, 18 k-points, further k-points of its own for the field's response): 2.2 min on 16 vCPUs (AMD EPYC)."]}}